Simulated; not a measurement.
{"formula": "Y6SeO12", "space_group": "R-3", "property": "point defect", "of": {"defect": "C on O's site", "site": ["O", "18f", 0.0337, 0.2266, 0.4033]}, "method": {"name": "r²SCAN supercell at one k-point, searched from several starting structures in PBEsol, relaxed in VASP, given its energies by single points in our DFT code, corrected for its size, and set against HSE06's band edges", "program": "VASP 6.6.1 for the supercells' structures, with our DFT code for their energies, our DFT code for the band edges and the permittivity, and pydefect 0.10.1 for the correction", "known_error": "Twenty-four acceptors' levels were 0.26 eV from measured ones on average, and mostly too deep; formation energies were 0.5 eV off for Schottky and Frenkel pairs, nearly all in halides, and a like calculation of neutral oxygen vacancies was 0.8 eV off. All those tests but the oxygen vacancies' had VASP's energies for the supercells, and not our DFT code's. The cells weren't relaxed again in our DFT code, which would usually change the energies only slightly. A capture's relaxation and emission peak are more sensitive to that."}, "notes": ["The remaining notes are on the crystal's structure and ground state.", "The gap in r²SCAN is typically 20 to 30% too narrow, by our tests."], "caution": "Some of these results are doubtful; see the notes after them.", "values": {"host_band_gap_eV": 3.92, "stable_charges": [4, 2, 0], "further_charges_may_be_stable": true, "transition_levels": [{"charges": "+4/+2", "above_valence_band_eV": 1.81, "below_conduction_band_eV": 2.1}, {"charges": "+2/0", "above_valence_band_eV": 2.13, "below_conduction_band_eV": 1.79}], "formation_energy_with_fermi_level_at_valence_band_top_eV": {"+4": 1.68, "+3": 3.71, "+2": 5.3, "+1": 7.8, "0": 9.55}, "formation_energy_with_fermi_level_in_mid_gap_eV": 9.21, "growth_for_these_energies": {"chemical_potentials_from_elements_at_0_K_eV": {"C": -4.1, "O": -0.63}, "in_equilibrium_with": ["the phases into which the crystal would decompose, in its place", "solid Y₂O₃ from the Materials Project", "solid Y₂O₂(SeO₄) (structure by analogy)", "solid Y₂O₂(CO₃) (structure by analogy)", "solid Y₂(SeO₃)₃ (structure by analogy)"]}}, "structure": {"cell": {"a": 9.664, "c": 9.29}, "sites": [["Y", "18f", 0.045, 0.2554, 0.6456], ["Se", "3a", 0, 0, 0], ["O", "18f", 0.0337, 0.2266, 0.4033], ["O", "18f", 0.0436, 0.1772, 0.8925]], "relaxed_in": "r²SCAN", "starting_structure": "a guess, made by putting other elements into another crystal's structure, and relaxing or resizing it with learned potentials"}, "ground_state": {"method": "r²SCAN", "program": "our DFT code", "energy_above_hull_meV_per_atom": 8, "magnetic_order": "none"}, "notes_on_the_results": {"notes": ["Charges from +4 to −2 were calculated, in a supercell of 76 atoms whose images lie 9.7 Å apart. There, at one mean-value k-point, away from Γ, VASP relaxed 26 defect structures with PBEsol, and then, with r²SCAN, the best at each charge that the defect held. A relaxation stops, often at its first step in the second functional, once it is predicted to gain under 4 meV more in the first or 8 meV in the second, and that gain is counted. One that runs out of steps may have up to 50 meV left. The size correction (after Kumagai and Oba) uses a static permittivity of 14.3 to 15.6 by axis. Of two sites it is on the one that is lowest at a charge of −2, by 0.84 eV in PBEsol. Its other charges were started only there, and on another site its levels may differ.", "Aligned by the mean electrostatic potential, HSE06's valence-band top lies 0.77 eV below r²SCAN's, and its conduction-band bottom 0.42 eV above r²SCAN's, whose gap is 2.72 eV with the supercell's settings. Unless it is said below, a deep level stays put while those edges move, so its depth changes by that edge's shift.", "The formation energies and levels are from single points in our DFT code with r²SCAN, at the same k-point, on the structures that VASP relaxed: the perfect cell's and the defect's at charges of +4, +3, +2, +1, 0, −1 and −2. The elements' energies are our DFT code's too, as the chemical potentials are. The structures, the spins, the orbitals that decide which states count and the relaxation that follows a capture are VASP's. So are r²SCAN's own gap and band edges above, and the energy by which the perfect crystal traps a carrier, which therefore compares only roughly with the energies here.", "The level (+4/+2) takes more than one electron at once (negative U), and there the charge +3 lies 0.22 eV higher. The level (+2/0) takes more than one electron at once (negative U), and there the charge +1 lies 0.37 eV higher.", "At a charge of −1, with one unpaired electron and 79% of the atoms' spin on four O and one Se, it has 2 O at 1.28 to 1.36 Å, where O had 4 Y at 2.17 to 2.27 Å (of which 4 Y are now 2.43 to 3.91 Å away), and lies 1.5 Å off the site, and one O atom has moved 0.9 Å towards the defect's site. At a charge of 0, it has 2 O at 1.28 to 1.37 Å, where O had 4 Y at 2.17 to 2.27 Å (of which 4 Y are now 2.43 to 3.87 Å away), and lies 1.5 Å off the site, and one O atom has moved 0.9 Å towards the defect's site. At a charge of +2, it has 2 O at 1.29 to 1.37 Å, where O had 4 Y at 2.17 to 2.27 Å (of which 4 Y are now 2.42 to 3.96 Å away), and lies 1.6 Å off the site, and one O atom has moved 0.8 Å towards the defect's site. At a charge of +4, it has 2 O at 1.30 to 1.37 Å, where O had 4 Y at 2.17 to 2.27 Å (of which 4 Y are now 2.49 to 4.05 Å away), and lies 1.7 Å off the site, and one O atom has moved 0.7 Å towards the defect's site.", "By these energies the crystal can't form from O₂ at 1000 K and 1 bar (−1.10 eV for O), so, of the growths that its competing phases allow, the one that needs the least of that gas is taken, whether or not it is the best. These energies put the crystal 8 meV per atom above its competing phases of other formulas, which is within the functional's error, so it is taken as level with them, which narrows the chemical potentials' range or fixes them.", "At a charge of −1, but for the move of the conduction-band bottom to HSE06's, electrons are bound hardly more deeply than in the perfect crystal, if at all, and may lie on the host. So that charge isn't counted. Whether a charge more negative than 0 is stable isn't known, since that turns on an energy that this method can't give.", "These numbers aren't settled, and are only for information. With the Fermi level at the valence-band top, the formation energy came out at 12.39 eV at a charge of −1 and 17.03 eV at −2. Counted from the valence-band top, the runs put the level (0/−1) at 2.84 eV.", "The size correction reaches 1.7 eV, so the energy at a charge of +4 is less sure. No charge more positive than +4 was calculated, though it may reach one, so a level may be missing, and the formation energy too high. Only the nearest neighbours are listed, so longer bonds may be left out. HSE06 often makes so wide a gap too narrow, by a few tenths of an eV or, in the widest, by over 2 eV, so levels may lie further from one edge or both than is given, and one just inside the true gap may be missed. The edges' error also passes into the formation energies of charged states, and of those with a shallow or localised carrier.", "With two or more holes, this defect may have a lower structure than the search found, since the atoms around it can then bond or move in more ways than were tried. So the values that this is likeliest to change aren't given, and the others are for the structures that were found."]}, "run_times": {"this_property": ["Our DFT code, r²SCAN single point (19 atoms, 54 k-points): 7 s on 4 vCPUs (Intel Xeon).", "Our DFT code, HSE06 single point with band energies (19 atoms, 54 k-points, bands at 1 k-point): 68 s on 16 vCPUs (Intel Xeon).", "Our DFT code, r²SCAN single point with band energies (19 atoms, 100 k-points, bands at 4 k-points): 12 s on 4 vCPUs (Intel Xeon).", "Our DFT code, r²SCAN DFPT Γ-point phonons, permittivity and Born charges with their ground state (19 atoms, 81 k-points, further k-points of its own for the field's response): 54 s on 16 vCPUs (AMD EPYC).", "pydefect, finite-size charge corrections, 31 runs: 2 to 5 s each on 4 vCPUs, summing to 1.9 min.", "Our DFT code, r²SCAN single point, 8 runs (76 atoms, 1 k-point): from 49 s to 5.1 min (both of those: spin-polarised, charged cell) on 4 vCPUs (Intel Xeon), summing to 18 min.", "Its runs, timed or not, include those on the perfect crystal, and any on an element, but not those behind its hull of competing phases."]}}